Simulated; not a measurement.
{"formula": "VCr5", "space_group": "Cmmm", "property": "relaxed structure and formation energy", "method": {"name": "r²SCAN", "program": "dft", "known_error": "On magnetic metals in our tests, it missed measured formation enthalpies by 0.08 eV per atom and volumes by 2% on average. Its competing phases and elements may have used any of our builds. Put on one zero, their energies agreed within 0.13 meV per atom in nine of ten, but about one magnetic run in fifty ended in another state."}, "notes": ["A learned potential took the relaxation's first steps, and DFT finished it. No distortion of lower symmetry was looked for, except any that an order of spins or orbitals brings, so the crystal may be unstable against one.", "The hull is built from a list of measured and predicted phases of these elements, in the same method. Most of those were relaxed by a learned potential and then loosely by DFT, which in a few left the potential's cell as it was.", "In our tests the cohesive energies of 22 transition metals missed by 0.4 eV per atom on average, and a compound carries its elements' errors in proportion.", "The states at the Fermi level are averaged over about 0.1 eV.", "A label such as Cr1 counts that element's sites, in the structure's order.", "The formation energy is relative to bcc V and antiferromagnetic bcc Cr.", "Our list of phases has no other structure of this formula, so none was compared.", "r²SCAN puts the magnetic metals Cr, Fe and Co too low in energy beside many of their compounds, so one that has been made can seem unstable, most of all where that element is among its competing phases. In our tests, the formation energies of CoSb, Co₂P, Zr₂Co, HfCo₂, FeGe, FeSi and Cr₃Si lay about 0.1 to 0.2 eV per atom above measured ones, but those of Pt's alloys with Cr or Fe (CrPt₃, FePt, FePt₃ and Fe₃Pt) lay about as far below.", "r²SCAN can give a metal moments that are too large, or that the real one lacks, and can choose the wrong order."], "structure": {"cell": {"a": 4.187, "b": 12.621, "c": 2.938}, "sites": [["V", "2a", 0, 0, 0], ["Cr", "2c", 0.5, 0, 0.5], ["Cr", "4i", 0, 0.3328, 0], ["Cr", "4j", 0, 0.1677, 0.5]], "relaxed_in": "r²SCAN", "before_relaxation": {"source": "a calculated one from the Alexandria database", "space_group": "Cmmm", "cell": {"a": 4.068, "b": 12.18, "c": 2.865}, "sites": [["V", "2a", 0, 0, 0], ["Cr", "2c", 0.5, 0, 0.5], ["Cr", "4i", 0, 0.3327, 0], ["Cr", "4j", 0, 0.169, 0.5]]}}, "values": {"formation_energy_eV_per_atom": 0.014, "energy_above_hull_meV_per_atom": 14, "cohesive_energy_eV_per_atom": 3.67, "band_gap_eV": 0.0, "states_at_fermi_level_per_eV_per_atom": 0.46, "unenhanced_sommerfeld_coefficient_mJ_per_K2_per_mol_of_atoms": 1.08, "density_g_per_cm3": 6.65, "volume_Å3_per_atom": 12.94, "magnetic_order": "ferrimagnetic", "kind_of_order_is_decided_in_this_method": true, "net_moment_μB_per_formula_unit": 0.44, "dimensions_of_bonding": 3, "is_polar": false, "nearest_neighbours_Å": {"Cr–Cr": 2.55, "V–Cr": 2.56}, "neighbours": {"V": "12 Cr (4 at 2.56, 4 at 2.58 and 4 at 2.97 Å) and 2 V at 2.94 Å", "Cr1": "4 V at 2.56 Å and 10 Cr (4 at 2.57, 2 at 2.94 and 4 at 2.98 Å)", "Cr2": "12 Cr (8 at 2.55 to 2.57 and 4 at 2.94 to 2.96 Å) and 2 V at 2.97 Å", "Cr3": "12 Cr (6 at 2.55 to 2.56 and 6 at 2.94 to 2.98 Å) and 2 V at 2.58 Å"}, "lowest_mixture_of_other_formulas": [{"formula": "Cr", "share_of_atoms": 0.833}, {"formula": "V", "share_of_atoms": 0.167}], "energy_above_that_mixture_meV_per_atom": 14}, "run_times": {"relaxation_and_ground_state": ["The learned potential PET-OMat, first guess at the structure, which DFT may not use (6 atoms): 17 s on 4 vCPUs (AMD EPYC).", "r²SCAN single point, 5 runs (6 atoms, spin-polarised): from 35 s (120 k-points) to 91 s (384 k-points, light settings) on 4 vCPUs (AMD EPYC), summing to 5.5 min.", "r²SCAN relaxation, 2 runs (6 atoms, 486 k-points): 18 s (7 steps) and 25 s (9 steps) on 4 vCPUs (AMD EPYC).", "r²SCAN relaxation (6 atoms, 486 k-points, spin-polarised, 8 steps): 17 s on 16 vCPUs (AMD EPYC).", "r²SCAN single point, 33 runs: from 8 s (6 atoms, 480 k-points, light settings) to 55 s (12 atoms, 240 k-points, spin-polarised, light settings) on 4 vCPUs (AMD EPYC), summing to 13 min.", "r²SCAN single point, 12 runs (12 atoms, spin-polarised, light settings): from 15 s to 25 s (both of those: 240 k-points) on 16 vCPUs (AMD EPYC), summing to 3.7 min.", "r²SCAN single point with band energies (6 atoms, 1,056 k-points, bands at 432 k-points, spin-polarised): 13 s on 16 vCPUs (AMD EPYC).", "Together these used 2.5 vCPU-hours."]}}